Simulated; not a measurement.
{"formula": "Al3BC3", "space_group": "P6_3cm", "property": "point defect", "of": {"defect": "Si on B's site", "site": ["B", "4b", "1/3", "2/3", 0.2608]}, "method": {"name": "r²SCAN supercell at one k-point, searched from several starting structures in PBEsol, corrected for its size, and set against HSE06's band edges", "program": "VASP 6.6.1, with our DFT code for the band edges and the permittivity, and pydefect 0.10.1 for the correction"}, "notes": ["The remaining notes are on the crystal's structure and ground state.", "The gap in r²SCAN is typically 20 to 30% too narrow, by our tests."], "caution": "Some of these results are doubtful; see the notes after them.", "values": {"host_band_gap_eV": 2.58, "stable_charges": [1, -1, -2, -3], "further_charges_may_be_stable": true, "transition_levels": [{"charges": "+1/-1", "above_valence_band_eV": 1.15, "below_conduction_band_eV": 1.43}, {"charges": "-1/-2", "above_valence_band_eV": 2.22, "below_conduction_band_eV": 0.35}, {"charges": "-2/-3", "above_valence_band_eV": 2.26, "below_conduction_band_eV": 0.31}], "formation_energy_with_fermi_level_at_valence_band_top_eV": {"+1": 1.63, "0": 2.8, "-1": 3.93, "-2": 6.15, "-3": 8.41}, "formation_energy_with_fermi_level_in_mid_gap_eV": 2.64, "growth_for_these_energies": {"favours_the_defect": "most", "chemical_potentials_from_elements_at_0_K_eV": {"Si": -0.33, "B": -0.17}, "in_equilibrium_with": ["solid Al₄C₃ from the Materials Project", "solid SiC from the Materials Project", "solid Al₃BC from our own calculations"]}, "unpaired_electrons": {"+1": 0, "-1": 0, "-2": 1, "-3": 0}, "capture_of_a_carrier": {"charge_before": 1, "captures": "electron", "zero_phonon_line_eV": 1.4, "relaxation_energy_eV": 1.08, "mean_phonon_energy_meV": 45, "huang_rhys_factor": 23.7, "classical_barrier_to_nonradiative_capture_eV": 0.02, "emission_peak_if_radiative_eV": null, "emission_width_at_300_K_eV": null}}, "structure": {"cell": {"a": 5.901, "c": 15.854}, "sites": [["Al", "2a", 0, 0, 0], ["Al", "4b", "1/3", "2/3", 0.0288], ["Al", "6c", 0.3201, 0, 0.1442], ["Al", "6c", 0.3474, 0, 0.8894], ["B", "2a", 0, 0, 0.2767], ["B", "4b", "1/3", "2/3", 0.2608], ["C", "2a", 0, 0, 0.186], ["C", "2a", 0, 0, 0.3665], ["C", "4b", "1/3", "2/3", 0.1702], ["C", "4b", "1/3", "2/3", 0.3512], ["C", "6c", 0.3331, 0, 0.0169]], "relaxed_in": "r²SCAN", "starting_structure": "a calculated one from the Alexandria database"}, "ground_state": {"method": "r²SCAN", "program": "our DFT code", "energy_above_hull_meV_per_atom": 0, "magnetic_order": "none"}, "notes_on_the_results": {"notes": ["Charges from +1 to −3 were calculated, in a supercell of 126 atoms whose images lie 10.2 Å apart. There, at one mean-value k-point, away from Γ, VASP relaxed 15 defect structures with PBEsol, and then, with r²SCAN, the best at each charge that the defect held. A relaxation stops, often at its first step in the second functional, once it is predicted to gain under 4 meV more in the first or 8 meV in the second, and that gain is counted. One that runs out of steps may have up to 50 meV left. The size correction (after Kumagai and Oba) uses a static permittivity of 8.8 to 16.7 by axis. Of two sites it is on the one that is lowest at a charge of +1, by 0.09 eV in PBEsol. Its other charges were started only there, and on another site its levels may differ.", "Aligned by the mean electrostatic potential, HSE06's valence-band top lies 0.43 eV below r²SCAN's, and its conduction-band bottom 0.04 eV above r²SCAN's, whose gap is 2.10 eV with the supercell's settings. Unless it is said below, a deep level stays put while those edges move, so its depth changes by that edge's shift.", "The level (+1/−1) takes more than one electron at once, but there the charge 0 lies 0.03 eV higher, so near that a negative U isn't shown.", "At a charge of +1, it has 2 C at 1.68 Å, where B had 2 C at 1.43 Å. At a charge of −1, it has 2 C at 1.76 Å, where B had 2 C at 1.43 Å, and lies 0.7 Å off the site. At a charge of −2, with one unpaired electron, it has 2 C at 1.79 Å and 1 B at 2.09 Å, where B had 2 C at 1.43 Å, and lies 0.7 Å off the site. At a charge of −3, it has 2 C at 1.83 Å and 2 B at 2.16 Å, where B had 2 C at 1.43 Å, and lies 0.8 Å off the site.", "At a charge of +1 the defect can capture an electron from the conduction-band bottom, which frees 1.40 eV. The atoms then move, by 3.2 amu^½ Å in mass-weighted distance, and give 1.08 eV to phonons, so the emission peaks at 0.32 eV. Of that relaxation, 0.11 eV is the correction for the cell's size, mostly for the ions' polarisation beyond it. The motion and its forces are only those within the cell. By the forces that set off that motion, the phonons' mean energy is 45 meV, and so the Huang–Rhys factor is 24. That makes the band 0.52 eV wide at half its height in the cold, and 0.62 eV at 300 K. The two states' parabolas cross 0.02 eV up, which is the classical barrier to capture without light. Any error in HSE06's gap passes into these energies. This capture is at the level (+1/0), 1.18 eV above the valence-band top and 1.40 eV below the conduction-band bottom. That isn't among the levels above, since the state at a charge of 0 misses being stable by 0.03 eV where it comes nearest. In that state, with one unpaired electron and 48% of the atoms' spin on one Si and one C, it has 2 C at 1.73 Å, where B had 2 C at 1.43 Å, and lies 0.5 Å off the site. Stiff modes rule the phonons' mean energy, so the Huang–Rhys factor is a lower bound. By these energies so much of what the capture frees goes to phonons that it would hardly give light, so its peak and width are only for information. In our tests in GaN, this method's emission peaks were 0.15 to 0.9 eV too low.", "The supercell's shape and volume were held, and the strain around this Si reaches its images, so the formation energies may be too high or too low.", "The charge −2 is stable by only 0.02 eV, which is within this method's error, so it may not be stable at all. Only the nearest neighbours are listed, so longer bonds may be left out. HSE06 often makes so wide a gap too narrow, by a few tenths of an eV or, in the widest, by over 2 eV, so levels may lie further from one edge or both than is given, and one just inside the true gap may be missed. The edges' error also passes into the formation energies of charged states, and of those with a shallow or localised carrier."], "on_the_method": {"known_error": "Twenty donors' levels were 0.15 eV from measured ones on average, but the seven deeper than 0.1 eV were 0.4 off and the worst 1.4; formation energies were 0.5 eV off for Schottky and Frenkel pairs, nearly all in halides, and a like calculation of neutral oxygen vacancies was 0.8 eV off."}}, "run_times": {"this_property": ["Our DFT code, r²SCAN single point (42 atoms, 32 k-points): 20 s on 4 vCPUs (Intel Xeon).", "Our DFT code, HSE06 single point with band energies (42 atoms, 32 k-points, bands at 1 k-point): 2.8 min on 16 vCPUs (Intel Xeon).", "Our DFT code, r²SCAN single point with band energies (42 atoms, 50 k-points, bands at 4 k-points): 18 s on 16 vCPUs (Intel Xeon).", "Our DFT code, r²SCAN DFPT Γ-point phonons, permittivity and Born charges with their ground state (42 atoms, 50 k-points, further k-points of its own for the field's response): 4.0 min on 16 vCPUs (Intel Xeon).", "pydefect, finite-size charge corrections, 23 runs: 2 to 7 s each on 4 vCPUs (AMD EPYC), summing to 96 s.", "Its runs, timed or not, include those on the perfect crystal, and any on an element, but not those behind its hull of competing phases."]}}